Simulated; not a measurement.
{"formula": "NaAlO2", "space_group": "Pna2_1", "property": "large polarons", "method": {"name": "r²SCAN, by Fröhlich's model and Feynman's solution of it, from the band masses, the Born charges and the vibrations at Γ", "program": "dft", "known_error": "In our tests on six simple semiconductors and halides, the electrons' coupling lay within 20% of the value that follows from measurements in five (listed by Devreese, arXiv:cond-mat/0004497) and was half of it in CuCl (whose measured phonon we took from memory), and holes, edges of d or f bands and compounds of Pb, Bi or Po weren't tested."}, "notes": ["Masses are in electron masses, at the polar phonons' energy from each band edge, and α is the Fröhlich coupling. The model leaves out short-range forces, which can trap a carrier whatever its α.", "Here k is in the reciprocal vectors of the cell that is given.", "The remaining notes are on the crystal's structure and ground state.", "The gap in r²SCAN is typically 20 to 30% too narrow, by our tests."], "caution": "Some of these results are doubtful; see the notes after them.", "structure": {"cell": {"a": 5.388, "b": 7.007, "c": 5.202}, "sites": [["Na", "4a", 0.0674, 0.1227, 0], ["Al", "4a", 0.0621, 0.6259, 0.0174], ["O", "4a", 0.0333, 0.5785, 0.3487], ["O", "4a", 0.1229, 0.1728, 0.4454]], "relaxed_in": "r²SCAN", "starting_structure": "a calculated one from the Materials Project"}, "values": {"electron_frohlich_coupling": 2.09, "electron_polaron_binding_meV": 151, "electron_polaron_mass_m_e": 0.65, "hole_frohlich_coupling": 6.69, "hole_polaron_binding_meV": null, "hole_polaron_mass_m_e": null, "mean_longitudinal_polar_phonon_meV": 70}, "ground_state": {"method": "r²SCAN", "program": "dft", "energy_above_hull_meV_per_atom": 0, "magnetic_order": "none"}, "notes_on_the_results": {"notes": ["ε∞ is 2.49 and ε₀ is 5.52, and 1/ε∞ − 1/ε₀, as a mean over directions, is 0.219. The longitudinal polar modes that screen most lie between 31 and 114 meV. One mean stands for them only roughly.", "Electrons, at Γ: the conductivity mass is 0.44, and α uses ⟨√m⟩² = 0.44. Summed over the polar modes, α is 2.09, and with a mean phonon of 70 meV the length √(ħ/2mω) is 11.1 Å. The polaron is bound by 151 meV, and its mass is 0.65.", "Holes, at the zone-boundary point k = (0, 0.5, 0.5): the conductivity mass is 3.8, and α uses ⟨√m⟩² = 4.5, over 2 bands. Summed over the polar modes, α is 6.69, and with a mean phonon of 70 meV the length √(ħ/2mω) is 3.5 Å. The polaron is bound by 538 meV, and its mass is 67. The bands' mixing, which is left out, would make the polaron heavier. By direction and band, the masses run from about 1.6 to 12 or more, so one mass stands for them only roughly. The polaron's binding and mass count as no value, since so strongly coupled a carrier may well trap itself and hop, which a large polaron's model doesn't describe."]}, "run_times": {"this_property": ["r²SCAN DFPT Γ-point phonons, permittivity and Born charges with their ground state (16 atoms, 54 k-points, further k-points of its own for the field's response): 27 s on 16 vCPUs (AMD EPYC).", "r²SCAN single point with band energies, 5 runs (16 atoms, 54 k-points): from 6 s (bands at 1 k-point) to 20 s (bands at 56 k-points) on 4 vCPUs (AMD EPYC), summing to 72 s.", "Together these used 12 vCPU-minutes."]}}